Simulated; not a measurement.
{"film": "amorphous InGaZnO₄", "defect": "an oxygen vacancy", "method": "Plane-wave PAW DFT in VASP 6.6.1, with the potentials In_d, Ga_d_GW, Zn, O and H, at 450 eV, in a periodic amorphous cell of about 72 metal atoms, made self-consistent at the one k-point (¼, ¼, ¼). Each run begins with a rough one in PBEsol, which in a charged cell gives a BRMIX warning, as it starts from neutral atoms. Every run is a single point at a structure that r²SCAN relaxed in our DFT code, in a cell that a learned potential had quenched. A defect's structure is a minimum from a search about one site. It needn't be the lowest there, nor its charge the stable one. The cell has one defect for about 100 O, and a uniform background cancels any charge. Its O are matched to the perfect film's by the least movement, which also names any vacant site, and a distance from the defect is from the nearest of that site and its H. The O K edge is the absorption of X-rays by one O's 1s electron, in the dipole approximation, as the mean of three polarisations. The cell is made self-consistent, without spin, with a whole 1s electron or half of one taken from that O and from the cell, in the meta-GGA r²SCAN or LAK. With that density held, the empty levels are found at four special k-points. A line's energy is its level, plus the cost in total energy of the whole hole in the same functional, plus one constant for each method, which puts crystalline ZnO's highest peak at 537.6 eV, the median of seven published spectra, which span 1.1 eV. Lines are Gaussians, 1 eV wide at half height, and there are no vibrations or excitations of a second electron. Everything is for 528 to 548 eV. The edge is where the cross-section first reaches 0.25 Mb, the mean energy is weighted by it, and a peak is a maximum that stands out by 3% of the highest. An initial-state shift is the depth of r²SCAN's 1s level with no hole, less the mean in the perfect cell. For that, the levels of the half of the atoms that lie furthest from the defect are aligned with the perfect cell's. The O is the hydroxyl's, or at a vacancy the one within 4 Å whose level the vacancy changes most, up or down. It's compared with the O at the same site of the perfect film. A film's spectrum would be the mean over all its O. The initial-state shifts aren't corrected for the charged defect's periodic images or background. In, Ga and Zn count as bonded to O within 2.65, 2.35 and 2.5 Å, and to H within 2.45, 2.2 and 2.25, and H to O within 1.3.", "film's_making": "The film is modelled by 8 cubic, periodic and stoichiometric cells of 168 atoms, with no surface and no hydrogen of their own. A learned potential cooled each from a melt, at 10 K/ps from 1,900 to 700 K, at no pressure. r²SCAN relaxed the cells to zero pressure, though a cube keeps a shear stress of about 1 GPa, and aged them: it put a vacancy (neutral, and +2) or a proton at each O, or a hydride beside each metal atom, relaxed, undid that and relaxed again, and kept any form that was over 0.04 eV lower with no O–O or metal–metal bond. A wider search can still find lower ones. A sputtered or ALD film isn't made so, and its structure may differ.", "known_errors": "At three sites in r²SCAN with a whole hole, a 3×3×3 mesh in place of the four k-points changed the cross-section by 1% on average, and moved the edge and peaks by at most 0.1 eV, though a faint peak can come or go. No larger cell was tried, and no second code has repeated a spectrum.", "lab_check": "Six measured peaks of crystalline β-Ga₂O₃, In₂O₃ and Mg(OH)₂ were compared with our nearest ones. On the scale that we had fixed beforehand, from the highest peaks of ZnO and MgO, r²SCAN's with a whole hole were 1.0 eV off on average, or 30% of the peaks' spacing, which misses our bar of 15%. That matched different peaks of MgO, so after seeing the spectra we set the scale here on ZnO alone. On it the miss is 0.5 eV (15%) with a whole hole in either functional, which is no fresh test. Half a hole does as well on the oxides, but gives no separate first peak in the hydroxide. The heights weren't checked, and we found no measured spectrum of a film like these or of a defect.", "series": "O K edges: oxygen vacancies in amorphous InGaZnO₄", "cell": {"name": "cell 3, site 145", "atoms_with_no_defect": "In24 Ga24 Zn24 O96", "side_Å": 12.92, "film's_density_g/cm³": 5.84}, "charge": "+2", "metals_about_the_vacant_site_in_the_perfect_film": "Ga2Zn", "atoms_within_4_Å_of_the_defect_or_described_below,_by_their_numbers_in_this_cell,_xyz_in_Å": "the vacant site: 0.00 0.00 0.00; Ga 44: -1.05 -1.94 0.75; Zn 68: -1.02 2.36 0.20; O 134: -1.80 1.25 1.52; O 78: -2.63 -1.25 -0.11; O 158: 0.67 -2.51 1.38; O 83: 0.48 0.02 2.91; Ga 32: 1.76 1.11 2.18; O 122: 0.96 2.56 1.35; O 132: -1.38 -1.32 -2.55; O 163: -2.02 1.96 -1.56; Ga 35: -1.43 0.15 3.06; Zn 64: 0.36 -2.39 -2.37; O 104: -0.85 -3.23 -0.58; O 144: 3.16 0.73 1.03; O 90: 2.80 0.13 -1.93; O 108: -1.88 -1.57 2.37; O 106: 2.02 -2.43 -1.34; In 11: -3.00 0.06 -1.82; O 80: 0.87 2.02 -2.95; Ga 29: 2.02 -3.25 0.27; Ga 45: 1.84 0.52 -3.41", "O": "atom 90", "is": "the most changed O within 4 Å", "neighbours_(and_how_many_O_each_metal_has)": "Ga at 1.80 Å (4 O), Ga at 1.92 Å (5 O), In at 2.05 Å (6 O)", "from_the_defect_Å": 3.41, "in_the_perfect_film": "Ga at 1.82 Å (4 O), Ga at 1.86 Å (4 O), In at 2.06 Å (6 O)", "moved_from_there_Å": 0.2, "initial-state_shift_in_r²SCAN_eV": -0.62, "of_which_the_change_from_the_perfect_film_eV": -0.49, "absorption_in_the_perfect_film": {"cross-section_in_Mb_at_every_0.5_eV_from_528_eV": {"r²SCAN, whole hole": "0.00 0.00 0.00 0.00 0.00 0.00 0.02 0.05 0.12 0.25 0.39 0.51 0.65 0.77 0.81 0.78 0.80 0.83 0.86 1.04 1.15 1.01 0.91 0.95 0.87 0.68 0.50 0.39 0.37 0.36 0.35 0.35 0.35 0.34 0.35 0.38 0.39 0.37 0.34 0.33 0.32", "r²SCAN, half a hole": "0.00 0.00 0.00 0.00 0.00 0.02 0.04 0.09 0.16 0.24 0.33 0.44 0.55 0.68 0.71 0.66 0.69 0.76 0.87 1.07 1.20 1.21 1.21 1.26 1.21 0.99 0.73 0.59 0.53 0.47 0.47 0.47 0.44 0.43 0.45 0.47 0.46 0.44 0.41 0.38 0.38", "LAK, whole hole": "0.00 0.00 0.00 0.00 0.00 0.00 0.02 0.06 0.12 0.25 0.37 0.49 0.63 0.75 0.79 0.78 0.81 0.83 0.86 1.03 1.10 0.95 0.87 0.91 0.84 0.64 0.48 0.38 0.36 0.35 0.34 0.34 0.34 0.33 0.35 0.37 0.38 0.36 0.33 0.31 0.31"}, "peaks_in_eV_(and_Mb)": {"r²SCAN, whole hole": "537.9 (1.15), 545.9 (0.39)", "r²SCAN, half a hole": "534.8 (0.72), 539.6 (1.26), 545.7 (0.47)", "LAK, whole hole": "537.8 (1.11), 539.6 (0.91), 545.8 (0.38)"}, "edge_eV": {"r²SCAN, whole hole": 532.52, "r²SCAN, half a hole": 532.55, "LAK, whole hole": 532.5}, "mean_energy_eV": {"r²SCAN, whole hole": 539.01, "r²SCAN, half a hole": 539.48, "LAK, whole hole": 538.98}}, "absorption_with_the_defect": {"cross-section_in_Mb_at_every_0.5_eV_from_528_eV": {"r²SCAN, whole hole": "0.00 0.00 0.00 0.00 0.00 0.02 0.05 0.09 0.18 0.28 0.40 0.55 0.74 0.95 0.96 0.74 0.62 0.64 0.65 0.68 0.76 0.90 1.07 1.08 0.93 0.78 0.63 0.48 0.42 0.42 0.42 0.40 0.40 0.40 0.39 0.38 0.35 0.32 0.32 0.33 0.29", "r²SCAN, half a hole": "0.00 0.00 0.00 0.00 0.02 0.04 0.08 0.13 0.19 0.25 0.35 0.46 0.68 0.93 0.90 0.70 0.64 0.65 0.64 0.65 0.76 1.02 1.26 1.27 1.18 1.06 0.86 0.70 0.62 0.59 0.56 0.55 0.53 0.51 0.50 0.46 0.42 0.41 0.40 0.36 0.33", "LAK, whole hole": "0.00 0.00 0.00 0.00 0.01 0.02 0.05 0.10 0.19 0.28 0.39 0.54 0.73 0.96 0.97 0.74 0.62 0.62 0.63 0.65 0.71 0.84 1.01 1.03 0.89 0.76 0.61 0.47 0.40 0.41 0.41 0.40 0.40 0.39 0.38 0.36 0.34 0.32 0.32 0.31 0.28"}, "peaks_in_eV_(and_Mb)": {"r²SCAN, whole hole": "534.7 (1.00), 539.3 (1.10)", "r²SCAN, half a hole": "534.7 (0.96), 539.2 (1.29)", "LAK, whole hole": "534.7 (1.01), 539.3 (1.05)"}, "edge_eV": {"r²SCAN, whole hole": 532.35, "r²SCAN, half a hole": 532.49, "LAK, whole hole": 532.34}, "mean_energy_eV": {"r²SCAN, whole hole": 539.05, "r²SCAN, half a hole": 539.49, "LAK, whole hole": 539.0}}, "change_from_the_perfect_film_eV": {"edge": {"r²SCAN, whole hole": -0.17, "r²SCAN, half a hole": -0.06, "LAK, whole hole": -0.16}, "mean energy": {"r²SCAN, whole hole": 0.04, "r²SCAN, half a hole": 0.01, "LAK, whole hole": 0.02}}, "run_times": ["r²SCAN ground state, with core levels and field gradients, in VASP, 2 runs (167 to 168 atoms): 440 to 723 s each on 16 vCPUs (AMD EPYC).", "r²SCAN single point with a core hole, and its absorption at that density, in VASP, 2 runs (167 to 168 atoms): 1,473 to 2,217 s each on 16 vCPUs (AMD EPYC).", "r²SCAN single point with half a core hole, and its absorption at that density, in VASP, 2 runs (167 to 168 atoms): 2,121 to 2,977 s each on 16 vCPUs (AMD EPYC, Intel Xeon).", "LAK single point with a core hole, and its absorption at that density, in VASP, 2 runs (167 to 168 atoms): 2,350 to 3,151 s each on 16 vCPUs (AMD EPYC).", "LAK ground state, with core levels and field gradients, in VASP, 2 runs (167 to 168 atoms): 551 to 636 s each on 16 vCPUs (Intel Xeon)."]}